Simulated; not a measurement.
{"formula": "Cs2RbGe2Br7", "space_group": "C2/m", "property": "point defect", "of": {"defect": "Rb vacancy"}, "method": {"name": "r²SCAN+rVV10 supercell at one k-point, searched from several starting structures in PBEsol, corrected for its size, and set against HSE06's band edges", "program": "VASP 6.6.1, with our DFT code for the band edges and the permittivity, and pydefect 0.10.1 for the correction"}, "notes": ["Charges from +1 to −1 were calculated, in a supercell of 48 atoms whose images lie 11.0 Å apart. There, at one mean-value k-point, away from Γ, VASP relaxed six defect structures with PBEsol, and then, with r²SCAN+rVV10, the best at each charge that the defect held. A relaxation stops, often at its first step in the second functional, once it is predicted to gain under 4 meV more in the first or 8 meV in the second, and that gain is counted. One that runs out of steps may have up to 50 meV left. The size correction (after Kumagai and Oba) uses a static permittivity of 19 to 29 by axis.", "The remaining notes are on the crystal's structure and ground state.", "The gap of a halide in r²SCAN+rVV10 is typically 25 to 35% too narrow, by our tests."], "caution": "Some of these results are doubtful; see the notes after them.", "values": {"host_band_gap_eV": 1.77, "stable_charges": [0, -1], "transition_levels": [{"charges": "0/-1", "above_valence_band_eV": 0.01, "below_conduction_band_eV": 1.76, "kind": "shallow acceptor"}], "formation_energy_with_fermi_level_at_valence_band_top_eV": {"0": 0.96, "-1": 0.97}, "formation_energy_with_fermi_level_in_mid_gap_eV": 0.09, "growth_for_these_energies": {"chemical_potentials_from_elements_at_0_K_eV": {"Rb": -2.93}, "in_equilibrium_with": ["the phases into which the crystal would decompose, in its place", "elemental Ge", "solid RbBr from the Materials Project", "solid CsGeBr₃ from the Materials Project", "solid CsBr from the Materials Project"]}}, "structure": {"cell": {"a": 7.816, "b": 7.761, "c": 14.751, "beta": 104.49}, "sites": [["Cs", "4i", 0.179, 0, 0.3608], ["Rb", "2a", 0, 0, 0], ["Ge", "4i", 0.388, 0, 0.8049], ["Br", "2b", 0, 0.5, 0], ["Br", "4i", 0.3012, 0, 0.611], ["Br", "8j", 0.1673, 0.2425, 0.8144]], "relaxed_in": "r²SCAN+rVV10", "starting_structure": "a calculated one from the Alexandria database"}, "ground_state": {"method": "r²SCAN+rVV10", "program": "our DFT code", "energy_above_hull_meV_per_atom": 22, "magnetic_order": "none"}, "notes_on_the_results": {"notes": ["Aligned by the mean electrostatic potential, HSE06's valence-band top lies 0.18 eV below r²SCAN+rVV10's, and its conduction-band bottom 0.19 eV above r²SCAN+rVV10's, whose gap is 1.40 eV with the supercell's settings. Unless it is said below, a deep level stays put while those edges move, so its depth changes by that edge's shift.", "The level (0/−1) is shallow: no deeper state of its hole was found by a search that began in PBEsol, and a hydrogen-like model with a calculated band mass of 0.23 free-electron masses binds it by under 0.01 eV.", "At a charge of −1, its 12 nearest Br (at first 3.81 to 3.91 Å away) move about 0.1 Å outwards.", "By these energies the crystal can't form from Br₂ at 1000 K and 1 bar (−1.08 eV for Br), so, of the growths that its competing phases allow, the one that needs the least of that gas is taken, whether or not it is the best. These energies put the crystal 23 meV per atom above its competing phases of other formulas, which is within the functional's error, so it is taken as level with them, which narrows the chemical potentials' range or fixes them.", "With the Fermi level less than 0.80 eV below the conduction-band bottom its energy is below zero, so it would form until it had pushed the Fermi level back."], "on_the_method": {"known_error": "This sort of defect wasn't checked systematically, but donors' levels deeper than 0.1 eV were 0.4 eV from measured ones on average, and anion vacancies' 0.6 eV; formation energies were 0.5 eV off for Schottky and Frenkel pairs, nearly all in halides, and a like calculation of neutral oxygen vacancies was 0.8 eV off."}}, "run_times": {"this_property": ["Our DFT code, r²SCAN single point, 2 runs (12 atoms): 13 s (24 k-points) and 27 s (96 k-points) on 4 vCPUs (Intel Xeon).", "Our DFT code, r²SCAN single point with band energies (12 atoms, 24 k-points, bands at 78 k-points): 15 s on 16 vCPUs (Intel Xeon).", "Our DFT code, r²SCAN single point with band energies, 3 runs (12 atoms): from 19 s (48 k-points, bands at 4 k-points) to 24 s (24 k-points, bands at 30 k-points) on 4 vCPUs (Intel Xeon), summing to 66 s.", "Our DFT code, HSE06 single point (12 atoms, 48 k-points): 2.2 min on 32 vCPUs (Intel Xeon).", "Our DFT code, r²SCAN DFPT Γ-point phonons, permittivity and Born charges with their ground state (12 atoms, 72 k-points, 432-point k-mesh for the density and further k-points of its own for the field's response): 6.2 min on 16 vCPUs (Intel Xeon).", "Our DFT code, r²SCAN DFPT Γ-point phonons with their ground state (12 atoms, 243 k-points): 2.9 min on 16 vCPUs (Intel Xeon).", "pydefect, finite-size charge corrections, 8 runs: 2 to 3 s each on 4 vCPUs (AMD EPYC), summing to 18 s.", "Its runs, timed or not, include those on the perfect crystal, and any on an element, but not those behind its hull of competing phases."]}}